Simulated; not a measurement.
{"formula": "YCr6P4", "space_group": "P-6m2", "property": "orbital make-up of the electronic states", "method": {"name": "r²SCAN, with Löwdin's projections of the states", "program": "our DFT code", "known_error": "In our tests on 61 crystals, our DFT code and VASP agreed within 0.05 eV on a centre and 1 point on a share nine times in ten, but another choice of orbitals often changes a share by 10 to 60% of itself, and typically moves a centre by 0.1 eV, or by 0.3 for an early metal's d and 0.7 for a metal's p."}, "notes": ["Our DFT code projects the states on free atoms' orbitals, made orthogonal by Löwdin's method, and our own script averages over energy, so counts and shares are approximate.", "A shell's centre is the mean energy of the middle 80% of its filled states, over all its element's atoms, and its marks are the means around their 10% and 90% points. Its count includes its share of the bonds, so a formally empty shell has one too.", "Energies are from the Fermi level, and states are counted down to −17 eV. A shell may have gaps between its marks, so its centre is a mean and needn't be a level. Weight in a distant band can pull a mark far out, and the centre too.", "Densities of states are of both spins, and are converged to about 5%, except beside narrow peaks and in dips. Those at the Fermi level are averaged over about 0.1 eV, so beside a steep edge they take in its tail.", "The rest of the states lies in shells that aren't named, such as most elements' outer s, or in no orbital, as between the atoms. Most metals' empty p shells aren't projected on, so their neighbours' counts and shares take in part of that weight.", "The d shell of Y is wide enough to take in part of the neighbours' states, so its weight in the filled states and at the Fermi level can be too high.", "The remaining notes are on the crystal's structure and ground state.", "r²SCAN puts the magnetic metals Cr, Fe and Co too low in energy beside many of their compounds, so one that has been made can seem unstable, most of all where that element is among its competing phases.", "r²SCAN can give a metal moments that are too large, or that the real one lacks, and can choose the wrong order.", "r²SCAN's large moments on Cr made several metals' volumes over 5% too large in our tests."], "caution": "The crystal's structure or ground state is in some doubt; see the notes after the results.", "structure": {"cell": {"a": 7.099, "c": 3.624}, "sites": [["Y", "1a", 0, 0, 0], ["Cr", "3j", 0.5388, 0.4612, 0], ["Cr", "3k", 0.2078, 0.7922, 0.5], ["P", "1c", "1/3", "2/3", 0], ["P", "3k", 0.8206, 0.1794, 0.5]], "relaxed_in": "r²SCAN", "starting_structure": "a guess, made by putting other elements into a structure that a learned potential had relaxed, and scaling its cell"}, "values": {"filled_shells": {"Y 4d": {"electrons_per_atom": 2.2, "centre_eV": null, "lower_mark_eV": null, "upper_mark_eV": -0.9}, "Cr 3d": {"electrons_per_atom": 5.1, "centre_eV": -2.41, "lower_mark_eV": -5.3, "upper_mark_eV": -0.8}, "P 3p": {"electrons_per_atom": 3.8, "centre_eV": -4.55, "lower_mark_eV": -6.5, "upper_mark_eV": -2.0}}, "states_at_the_fermi_level_per_eV_per_atom": 0.32, "mean_states_per_eV_per_atom_in_ranges_from_the_fermi_level": {"−1.5 to 0 eV": 0.62, "−0.3 to 0 eV": 0.46, "0 to 0.3 eV": 0.47, "0 to 1.5 eV": 0.76}, "shares_at_the_fermi_level_percent": {"Cr 3d": 70, "P 3p": 10, "Y 4d": 8, "the rest": 11}, "states_at_the_fermi_level_per_eV_per_atom_of_its_element": {"Y 4d": 0.29, "Cr 3d": 0.42, "P 3p": 0.088}}, "ground_state": {"method": "r²SCAN", "program": "our DFT code", "energy_above_hull_meV_per_atom": 35, "magnetic_order": "antiferromagnetic"}, "notes_on_the_results": {"notes": ["Part of Y 4d lies far down, among the s bands, which pull its lower mark down to −9.9 eV, and can pull its centre too, which comes out at −3.80 eV, so neither is given as a value.", "Within 1.5 eV of the Fermi level the density of states, per eV and atom and averaged over about 0.1 eV, is highest (1.05) at +0.90 eV. Within 1.5 eV of the Fermi level it is lowest (0.32) at the Fermi level.", "The remaining notes are on the crystal's structure and ground state.", "A non-collinear magnetic order, of which none was calculated, is likely to be lower.", "In its magnetic order, a distortion strains the crystal by up to 0.3% and shifts atoms by up to 0.08 Å, which is averaged out in the structure that is given."]}, "run_times": {"this_property": ["Our DFT code, r²SCAN single point with density of states (22 atoms, 150 k-points, 1,080-point k-mesh for the density of states, spin-polarised): 3.1 min on 16 vCPUs (AMD EPYC)."]}}